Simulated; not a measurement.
{"formula": "LaCuO2", "space_group": "R-3m", "property": "relaxed structure and ground state", "method": {"name": "revPBE", "program": "dft", "in_general": "The crystal is relaxed with density functional theory in a plane-wave PAW code, using revPBE, a GGA functional, with spin. DFT starts from a learned potential's guess (PET-MAD or PET-OMat) where that lies near the starting structure, and from the starting structure too where the guess goes far. A few collinear magnetic orders are tried wherever a moment survives, and the relaxation keeps the starting symmetry unless such an order lowers it. All this is at 0 K, for perfectly ordered crystals, without zero-point energy, spin–orbit coupling, a Hubbard U or long-range dispersion forces."}, "structure": {"cell": {"a": 3.889, "c": 17.176}, "sites": [["La", "3a", 0, 0, 0], ["Cu", "3b", 0, 0, 0.5], ["O", "6c", 0, 0, 0.3935]], "relaxed_in": "revPBE", "starting_structure": "a measured one from the Crystallography Open Database", "before_relaxation": {"space_group": "R-3m", "cell": {"a": 3.83, "c": 17.1}, "sites": [["La", "3a", 0, 0, 0], ["Cu", "3b", 0, 0, 0.5], ["O", "6c", 0, 0, 0.392]]}}, "values": {"volume_Å3_per_atom": 18.75, "density_g_per_cm3": 5.19, "formation_energy_eV_per_atom": -2.217, "band_gap_eV": 2.56, "least_direct_gap_eV": 2.58, "magnetic_order": "none"}, "measured": ["Measured at an unlisted temperature: a = 3.830 Å and c = 17.100 Å (Haas and Kordes, Zeitschrift für Kristallographie 129, 259, 1969; COD 9008169). The relaxed volume is 3.6% larger. In the measured cell, the relaxed fractional coordinates put every atom within 0.03 Å of its measured place."], "notes_on_the_results": {"notes": ["Relaxed LaCuO₂: space group R-3m, 4 atoms in the primitive cell, 18.75 Å³ per atom, 5.19 g/cm³", "Neighbours: La has 6 O at 2.47 Å. Cu has 2 O at 1.83 Å (180° apart). O has 1 Cu at 1.83 Å and 3 La at 2.47 Å. The shortest La–Cu distance is 3.64 Å, La–La 3.89 Å and Cu–Cu 3.89 Å.", "Formation energy: −2.217 eV per atom, from double hcp La (space group P6_3/mmc), fcc Cu (space group Fm-3m) and O₂ molecules.", "Magnetism: no moments survive from a start with parallel spins.", "Band gap (revPBE): 2.56 eV, indirect, from the zone-boundary point k = (0, 0, 1.5) to the zone-boundary point k = (0.5, 0, 0.5). The least direct gap is 2.58 eV, at the zone-boundary point k = (0.5, 0, 0.5). Here k is in the reciprocal axes of the conventional cell."]}, "run_times": {"this_calculation": ["revPBE single point, 2 runs (4 atoms): 4 s (196 k-points, spin-polarised) and 4 s (500 k-points) on 4 vCPUs (AMD EPYC).", "revPBE relaxation (4 atoms, 196 k-points, 5 steps): 5 s on 4 vCPUs (AMD EPYC).", "revPBE single point with band energies, 2 runs (4 atoms, 196 k-points): 4 s (bands at 100 k-points) and 4 s (bands at 8 k-points) on 4 vCPUs (AMD EPYC).", "Together these used 84 vCPU-seconds."]}}